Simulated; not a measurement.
{"formula": "CsRb5H6", "space_group": "C2/m", "property": "band gap", "method": {"name": "HSE06, without phonons or spin–orbit coupling, but for the values that name the coupling", "program": "dft", "known_error": "In our tests on 150 semiconductors to which it gave 1 to 4 eV, HSE06 missed the measured gap by 0.3 eV on average, and was up to about 1 eV too narrow in ionic ones."}, "notes": ["Coordinates of k are in the reciprocal axes of the conventional cell."], "structure": {"cell": {"a": 7.363, "b": 12.75, "c": 7.355, "beta": 109.49}, "sites": [["Cs", "2a", 0, 0, 0], ["Rb", "2d", 0, 0.5, 0.5], ["Rb", "4g", 0, 0.3334, 0], ["Rb", "4h", 0, 0.1666, 0.5], ["H", "4i", 0.2588, 0, 0.7433], ["H", "8j", 0.2428, 0.3276, 0.7458]], "relaxed_in": "r²SCAN+rVV10", "starting_structure": "a calculated one from the Alexandria database"}, "values": {"band_gap_eV": 3.72, "gap_type": "direct", "valence_top_at": "Γ", "conduction_bottom_at": "Γ", "least_direct_gap_eV": 3.72, "band_gap_with_spin_orbit_eV": 3.72}, "ground_state": {"method": "r²SCAN+rVV10", "program": "dft", "energy_above_hull_meV_per_atom": 5, "band_gap_eV": 3.05, "magnetic_order": "none"}, "notes_on_the_results": {"notes": ["The valence bands are as high at the zone-boundary point k = (0.5, 0.5, −0.5), to within 0.01 eV.", "Spin–orbit coupling doesn't change the gap in r²SCAN on this structure, and so is taken not to change HSE06's."]}, "run_times": {"this_property": ["HSE06 single point with band energies (12 atoms, 3×3×3 k-mesh, bands at 5 k-points): 16 s on 16 vCPUs (Intel Xeon).", "r²SCAN single point, 2 runs (12 atoms): 10 s (3×3×3 k-mesh) and 23 s (5×5×5 k-mesh) on 4 vCPUs (Intel Xeon).", "r²SCAN single point with band energies (12 atoms, 3×3×3 k-mesh, bands at 83 k-points): 5 s on 16 vCPUs (Intel Xeon).", "r²SCAN single point with band energies (12 atoms, 3×3×3 k-mesh, bands at 32 k-points): 10 s on 4 vCPUs (Intel Xeon).", "r²SCAN+SOC single point with band energies (12 atoms, 3×3×3 k-mesh, with a search for the band edges over many further k-points): 6 s on 16 vCPUs (Intel Xeon).", "Together these used 10 vCPU-minutes.", "Of these, the runs added for a study of the band edges with spin–orbit coupling (methods run: r²SCAN, r²SCAN+SOC) used 5.8 vCPU-minutes.", "A calculation may also rest on runs that weren't added for it."]}}